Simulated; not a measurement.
{"material": "amorphous Zr₀.₈Ta₀.₂O₂.₁ on GaN", "family": "amorphous insulators on GaN and silicon carbide", "design": {"channel": "GaN", "host": "Zr", "guest": "Ta", "share": 0.2, "nitrogen": 0}, "what": "one periodic stack of amorphous Zr₀.₈Ta₀.₂O₂.₁ and GaN(0001), with two interfaces", "formula": "Ga120Ta6Zr24H18N120O72", "method": "Quenched from the melt with the learned potential PET-MAD, and partly relaxed in r²SCAN with the channel's inner planes held. The barriers use this stack's line-up, HSE06 edges for the channel, and dielectric-dependent PBE0 edges for the vibrating glass. The channel is two mirrored halves, whose backs are capped with hydrogen and face each other across a gap.", "check_against_measurements": {"summary": "Barriers for holes were compared with 18 photoemission values from three groups, mostly of simple oxides on GaN. A change of insulator within one group's values was 0.63 eV off, against 1.03 eV for predicting no change, but among the metal oxides alone it was hardly better than predicting no change. Barriers for electrons failed the same check (1.6 eV off, no better than no change), and oxynitrides, the interface's own dipole and the other properties are unchecked.", "properties": {"barrier for holes": {"bar": "missed, with an error in a change of 0.63 eV, where 0.5 was allowed and predicting no change gives 1.03", "least_change_taken_as_resolved": "0.65 eV"}}, "failed": {"barrier for electrons": "an error in a change of 1.63 eV, against a bar of 0.50 and 1.60 for predicting no change"}}, "known_limit": "Against 12 measured cases on GaN and SiC, ten of this method's conduction edges were within about 0.8 eV, as often high as low. MgO's was about 3 eV too low, and that of an oxide of Al and Ti 1.5 eV too high. So a change in the barrier for electrons between insulators was no better than predicting none.", "caveats": ["By our own rule, a cell is partly crystallised if its cations' strongest Bragg peak is over half a perfect crystal's. Glassy ones have 0.15 to 0.4 of it, and some lie between.", "The hybrid's gaps of these glasses can miss those of real films by about 2 eV either way. Silica's is 9.9 eV against a measured 8.9 (Afanas'ev and Stesmans, 2000), and MgO's barriers on GaN are 2.3 eV for holes and 0.1 for electrons, against a measured 1.2 and 2.8 (Supardan and colleagues, 2019)."], "against_photoemission": "This very pair wasn't compared. In the check's ZrO₂ on GaN, the insulator's conduction edge over the channel's valence edge is 0.32 eV below one group's measured value, and the barrier for holes is 0.75 eV above one group's measured value. This design may miss by another amount.", "quench_ps": 13.8, "partly_crystallised": false, "strongest_bragg_peak_of_the_cations": 0.273, "barriers_ev": {"electrons": 1.374, "holes": 1.02}, "r2scan_gap_at_one_k_point_ev": 2.29, "largest_force_left_ev_angstrom": 0.113, "structure_from_learned_potential": {"lattice_angstrom": [[9.567, 5.524, 0.0], [-9.567, 5.524, 0.0], [0.0, 0.0, 44.168]], "sites_fractional": [["Ga", 0.9948, 0.5017, 0.6336], ["Ga", 0.1642, 0.8338, 0.6354], ["Ga", 0.9947, 0.0004, 0.6358], ["Ga", 0.1631, 0.3357, 0.6352], ["Ga", 0.3247, 0.6632, 0.6332], ["Ga", 0.3283, 0.1677, 0.6352], ["Ga", 0.4969, 0.5025, 0.6347], ["Ga", 0.6625, 0.8343, 0.6344], ["Ga", 0.4942, 0.0014, 0.6366], ["Ga", 0.6593, 0.334, 0.635], ["Ga", 0.8289, 0.6678, 0.6346], ["Ga", 0.8276, 0.1679, 0.6341], ["N", 0.1596, 0.6669, 0.6194], ["N", 0.3287, 0.001, 0.621], ["N", 0.1618, 0.1675, 0.6212], ["N", 0.3298, 0.499, 0.6201], ["N", 0.4939, 0.8342, 0.6214], ["N", 0.4943, 0.3335, 0.6206], ["N", 0.664, 0.6686, 0.62], ["N", 0.8304, 0.0031, 0.6205], ["N", 0.6589, 0.1665, 0.6208], ["N", 0.8263, 0.4993, 0.6203], ["N", 0.9972, 0.8348, 0.6213], ["N", 0.9968, 0.3351, 0.6207], ["Ga", 0.1656, 0.6669, 0.5759], ["Ga", 0.3329, 0.0001, 0.5768], ["Ga", 0.1661, 0.1666, 0.5768], ["Ga", 0.333, 0.4995, 0.5762], ["Ga", 0.4995, 0.8341, 0.5768], ["Ga", 0.4994, 0.3333, 0.5765], ["Ga", 0.6665, 0.6668, 0.5762], ["Ga", 0.8334, 0.0005, 0.5764], ["Ga", 0.6652, 0.1664, 0.5766], ["Ga", 0.8322, 0.4998, 0.5763], ["Ga", 1.0, 0.8337, 0.5768], ["Ga", 0.0, 0.3336, 0.5764], ["N", 0.0, 0.5, 0.562], ["N", 0.1667, 0.8333, 0.562], ["N", 0.0, 0.0, 0.562], ["N", 0.1667, 0.3333, 0.562], ["N", 0.3333, 0.6667, 0.562], ["N", 0.3333, 0.1667, 0.562], ["N", 0.5, 0.5, 0.562], ["N", 0.6667, 0.8333, 0.562], ["N", 0.5, 0.0, 0.562], ["N", 0.6667, 0.3333, 0.562], ["N", 0.8333, 0.6667, 0.562], ["N", 0.8333, 0.1667, 0.562], ["Ga", 0.0, 0.5, 0.5176], ["Ga", 0.1667, 0.8333, 0.5176], ["Ga", 0.0, 0.0, 0.5176], ["Ga", 0.1667, 0.3333, 0.5176], ["Ga", 0.3333, 0.6667, 0.5176], ["Ga", 0.3333, 0.1667, 0.5176], ["Ga", 0.5, 0.5, 0.5176], ["Ga", 0.6667, 0.8333, 0.5176], ["Ga", 0.5, 0.0, 0.5176], ["Ga", 0.6667, 0.3333, 0.5176], ["Ga", 0.8333, 0.6667, 0.5176], ["Ga", 0.8333, 0.1667, 0.5176], ["N", 0.1667, 0.6667, 0.5031], ["N", 0.3333, 1.0, 0.5031], ["N", 0.1667, 0.1667, 0.5031], ["N", 0.3333, 0.5, 0.5031], ["N", 0.5, 0.8333, 0.5031], ["N", 0.5, 0.3333, 0.5031], ["N", 0.6667, 0.6667, 0.5031], ["N", 0.8333, 1.0, 0.5031], ["N", 0.6667, 0.1667, 0.5031], ["N", 0.8333, 0.5, 0.5031], ["N", 0.0, 0.8333, 0.5031], ["N", 1.0, 0.3333, 0.5031], ["Ga", 0.1667, 0.6667, 0.4588], ["Ga", 0.3333, 1.0, 0.4588], ["Ga", 0.1667, 0.1667, 0.4588], ["Ga", 0.3333, 0.5, 0.4588], ["Ga", 0.5, 0.8333, 0.4588], ["Ga", 0.5, 0.3333, 0.4588], ["Ga", 0.6667, 0.6667, 0.4588], ["Ga", 0.8333, 1.0, 0.4588], ["Ga", 0.6667, 0.1667, 0.4588], ["Ga", 0.8333, 0.5, 0.4588], ["Ga", 0.0, 0.8333, 0.4588], ["Ga", 1.0, 0.3333, 0.4588], ["N", 0.0, 0.5, 0.4443], ["N", 0.1667, 0.8333, 0.4443], ["N", 0.0, 0.0, 0.4443], ["N", 0.1667, 0.3333, 0.4443], ["N", 0.3333, 0.6667, 0.4443], ["N", 0.3333, 0.1667, 0.4443], ["N", 0.5, 0.5, 0.4443], ["N", 0.6667, 0.8333, 0.4443], ["N", 0.5, 0.0, 0.4443], ["N", 0.6667, 0.3333, 0.4443], ["N", 0.8333, 0.6667, 0.4443], ["N", 0.8333, 0.1667, 0.4443], ["Ga", 0.0, 0.5, 0.4], ["Ga", 0.1667, 0.8333, 0.4], ["Ga", 0.0, 0.0, 0.4], ["Ga", 0.1667, 0.3333, 0.4], ["Ga", 0.3333, 0.6667, 0.4], ["Ga", 0.3333, 0.1667, 0.4], ["Ga", 0.5, 0.5, 0.4], ["Ga", 0.6667, 0.8333, 0.4], ["Ga", 0.5, 0.0, 0.4], ["Ga", 0.6667, 0.3333, 0.4], ["Ga", 0.8333, 0.6667, 0.4], ["Ga", 0.8333, 0.1667, 0.4], ["N", 0.1667, 0.6667, 0.3855], ["N", 0.3333, 1.0, 0.3855], ["N", 0.1667, 0.1667, 0.3855], ["N", 0.3333, 0.5, 0.3855], ["N", 0.5, 0.8333, 0.3855], ["N", 0.5, 0.3333, 0.3855], ["N", 0.6667, 0.6667, 0.3855], ["N", 0.8333, 1.0, 0.3855], ["N", 0.6667, 0.1667, 0.3855], ["N", 0.8333, 0.5, 0.3855], ["N", 0.0, 0.8333, 0.3855], ["N", 1.0, 0.3333, 0.3855], ["H", 0.3333, 1.0, 0.3625], ["H", 0.1667, 0.1667, 0.3625], ["H", 0.3333, 0.5, 0.3625], ["H", 0.5, 0.8333, 0.3625], ["H", 0.6667, 0.6667, 0.3625], ["H", 0.6667, 0.1667, 0.3625], ["H", 0.8333, 0.5, 0.3625], ["H", 0.0, 0.8333, 0.3625], ["H", 1.0, 0.3333, 0.3625], ["Ga", 0.0032, 0.5017, 0.9986], ["Ga", 0.1687, 0.8322, 0.0003], ["Ga", 0.0006, 0.9993, 0.9999], ["Ga", 0.1704, 0.3322, 0.0015], ["Ga", 0.3351, 0.6639, 0.0018], ["Ga", 0.3313, 0.1644, 0.0005], ["Ga", 0.5052, 0.499, 0.9997], ["Ga", 0.6659, 0.8292, 0.9994], ["Ga", 0.5031, 0.9971, 0.0001], ["Ga", 0.664, 0.3272, 0.9998], ["Ga", 0.8356, 0.6696, 0.9988], ["Ga", 0.8377, 0.1678, 0.9994], ["N", 0.1675, 0.6642, 0.0148], ["N", 0.3364, 0.9988, 0.0138], ["N", 0.1647, 0.1632, 0.0152], ["N", 0.3389, 0.4984, 0.0148], ["N", 0.5024, 0.8322, 0.0154], ["N", 0.5008, 0.3312, 0.0149], ["N", 0.6696, 0.6661, 0.0144], ["N", 0.8325, 0.9985, 0.0133], ["N", 0.6695, 0.1645, 0.0144], ["N", 0.8329, 0.4986, 0.0123], ["N", 0.0013, 0.8339, 0.0145], ["N", 0.0015, 0.3352, 0.0144], ["Ga", 0.1665, 0.666, 0.0588], ["Ga", 0.334, 0.9999, 0.0584], ["Ga", 0.1663, 0.166, 0.059], ["Ga", 0.3346, 0.4998, 0.0589], ["Ga", 0.5008, 0.8336, 0.059], ["Ga", 0.5002, 0.3333, 0.0587], ["Ga", 0.6672, 0.6667, 0.0585], ["Ga", 0.833, 0.9998, 0.0582], ["Ga", 0.6673, 0.1664, 0.0586], ["Ga", 0.8334, 0.4999, 0.0578], ["Ga", 0.9999, 0.8335, 0.0586], ["Ga", 0.9998, 0.3339, 0.0585], ["N", 0.0, 0.5, 0.0733], ["N", 0.1667, 0.8333, 0.0733], ["N", 0.0, 0.0, 0.0733], ["N", 0.1667, 0.3333, 0.0733], ["N", 0.3333, 0.6667, 0.0733], ["N", 0.3333, 0.1667, 0.0733], ["N", 0.5, 0.5, 0.0733], ["N", 0.6667, 0.8333, 0.0733], ["N", 0.5, 0.0, 0.0733], ["N", 0.6667, 0.3333, 0.0733], ["N", 0.8333, 0.6667, 0.0733], ["N", 0.8333, 0.1667, 0.0733], ["Ga", 0.0, 0.5, 0.1176], ["Ga", 0.1667, 0.8333, 0.1176], ["Ga", 0.0, 0.0, 0.1176], ["Ga", 0.1667, 0.3333, 0.1176], ["Ga", 0.3333, 0.6667, 0.1176], ["Ga", 0.3333, 0.1667, 0.1176], ["Ga", 0.5, 0.5, 0.1176], ["Ga", 0.6667, 0.8333, 0.1176], ["Ga", 0.5, 0.0, 0.1176], ["Ga", 0.6667, 0.3333, 0.1176], ["Ga", 0.8333, 0.6667, 0.1176], ["Ga", 0.8333, 0.1667, 0.1176], ["N", 0.1667, 0.6667, 0.1321], ["N", 0.3333, 1.0, 0.1321], ["N", 0.1667, 0.1667, 0.1321], ["N", 0.3333, 0.5, 0.1321], ["N", 0.5, 0.8333, 0.1321], ["N", 0.5, 0.3333, 0.1321], ["N", 0.6667, 0.6667, 0.1321], ["N", 0.8333, 1.0, 0.1321], ["N", 0.6667, 0.1667, 0.1321], ["N", 0.8333, 0.5, 0.1321], ["N", 0.0, 0.8333, 0.1321], ["N", 1.0, 0.3333, 0.1321], ["Ga", 0.1667, 0.6667, 0.1764], ["Ga", 0.3333, 1.0, 0.1764], ["Ga", 0.1667, 0.1667, 0.1764], ["Ga", 0.3333, 0.5, 0.1764], ["Ga", 0.5, 0.8333, 0.1764], ["Ga", 0.5, 0.3333, 0.1764], ["Ga", 0.6667, 0.6667, 0.1764], ["Ga", 0.8333, 1.0, 0.1764], ["Ga", 0.6667, 0.1667, 0.1764], ["Ga", 0.8333, 0.5, 0.1764], ["Ga", 0.0, 0.8333, 0.1764], ["Ga", 1.0, 0.3333, 0.1764], ["N", 0.0, 0.5, 0.1909], ["N", 0.1667, 0.8333, 0.1909], ["N", 0.0, 0.0, 0.1909], ["N", 0.1667, 0.3333, 0.1909], ["N", 0.3333, 0.6667, 0.1909], ["N", 0.3333, 0.1667, 0.1909], ["N", 0.5, 0.5, 0.1909], ["N", 0.6667, 0.8333, 0.1909], ["N", 0.5, 0.0, 0.1909], ["N", 0.6667, 0.3333, 0.1909], ["N", 0.8333, 0.6667, 0.1909], ["N", 0.8333, 0.1667, 0.1909], ["Ga", 0.0, 0.5, 0.2352], ["Ga", 0.1667, 0.8333, 0.2352], ["Ga", 0.0, 0.0, 0.2352], ["Ga", 0.1667, 0.3333, 0.2352], ["Ga", 0.3333, 0.6667, 0.2352], ["Ga", 0.3333, 0.1667, 0.2352], ["Ga", 0.5, 0.5, 0.2352], ["Ga", 0.6667, 0.8333, 0.2352], ["Ga", 0.5, 0.0, 0.2352], ["Ga", 0.6667, 0.3333, 0.2352], ["Ga", 0.8333, 0.6667, 0.2352], ["Ga", 0.8333, 0.1667, 0.2352], ["N", 0.1667, 0.6667, 0.2497], ["N", 0.3333, 1.0, 0.2497], ["N", 0.1667, 0.1667, 0.2497], ["N", 0.3333, 0.5, 0.2497], ["N", 0.5, 0.8333, 0.2497], ["N", 0.5, 0.3333, 0.2497], ["N", 0.6667, 0.6667, 0.2497], ["N", 0.8333, 1.0, 0.2497], ["N", 0.6667, 0.1667, 0.2497], ["N", 0.8333, 0.5, 0.2497], ["N", 0.0, 0.8333, 0.2497], ["N", 1.0, 0.3333, 0.2497], ["H", 0.3333, 1.0, 0.2728], ["H", 0.1667, 0.1667, 0.2728], ["H", 0.3333, 0.5, 0.2728], ["H", 0.5, 0.8333, 0.2728], ["H", 0.6667, 0.6667, 0.2728], ["H", 0.6667, 0.1667, 0.2728], ["H", 0.8333, 0.5, 0.2728], ["H", 0.0, 0.8333, 0.2728], ["H", 1.0, 0.3333, 0.2728], ["O", 0.635, 0.0331, 0.839], ["O", 0.5452, 0.7143, 0.9054], ["Zr", 0.9934, 0.0223, 0.8145], ["Zr", 0.2163, 0.5035, 0.7116], ["O", 0.2789, 0.1371, 0.7339], ["Zr", 0.2404, 0.9997, 0.8726], ["O", 0.8436, 0.0034, 0.8454], ["O", 0.1858, 0.1329, 0.7874], ["O", 0.62, 0.7095, 0.8423], ["O", 0.402, 0.4905, 0.7878], ["O", 0.1149, 0.0407, 0.8516], ["O", 0.1461, 0.8093, 0.9598], ["O", 0.811, 0.5805, 0.9049], ["O", 0.3913, 0.6706, 0.7248], ["Zr", 0.808, 0.9102, 0.7084], ["O", 0.0226, 0.8179, 0.7389], ["O", 0.8165, 0.1998, 0.6748], ["O", 0.8354, 0.6628, 0.6769], ["O", 0.8066, 0.8546, 0.7891], ["O", 0.9112, 0.1258, 0.7895], ["Zr", 0.4279, 0.9212, 0.8273], ["Ta", 0.9903, 0.9978, 0.9167], ["O", 0.5328, 0.9862, 0.9581], ["Zr", 0.4976, 0.3124, 0.8632], ["Zr", 0.4794, 0.3033, 0.9341], ["O", 0.8228, 0.502, 0.7245], ["O", 0.6226, 0.9834, 0.9056], ["O", 0.1517, 0.648, 0.7233], ["Zr", 0.1531, 0.1781, 0.7044], ["O", 0.5316, 0.3613, 0.7324], ["Zr", 0.6882, 0.1624, 0.9298], ["O", 0.4345, 0.7774, 0.8587], ["O", 0.1811, 0.4708, 0.8988], ["O", 0.886, 0.3622, 0.8485], ["O", 0.3517, 0.9609, 0.7315], ["Zr", 0.6556, 0.5316, 0.7045], ["Zr", 0.207, 0.9709, 0.7666], ["O", 0.4374, 0.7793, 0.8003], ["O", 0.3649, 0.3732, 0.8477], ["O", 0.3601, 0.6796, 0.9609], ["Zr", 0.8378, 0.156, 0.7515], ["O", 0.7738, 0.5612, 0.7826], ["Zr", 0.6672, 0.6381, 0.9249], ["Ta", 0.2319, 0.659, 0.8766], ["O", 0.472, 0.0024, 0.6789], ["O", 0.5039, 0.2827, 0.7882], ["Zr", 0.4529, 0.1488, 0.7086], ["O", 0.6966, 0.433, 0.8507], ["Zr", 0.0435, 0.3601, 0.9333], ["O", 0.2433, 0.3553, 0.7336], ["O", 0.0832, 0.8961, 0.9075], ["O", 0.9679, 0.498, 0.676], ["Zr", 0.6587, 0.8725, 0.8679], ["Zr", 0.1843, 0.3336, 0.8654], ["Zr", 0.3523, 0.3151, 0.7692], ["O", 0.6797, 0.8481, 0.6751], ["Zr", 0.3531, 0.8096, 0.7054], ["O", 0.8638, 0.3101, 0.9063], ["Ta", 0.8241, 0.3398, 0.6996], ["O", 0.2878, 0.6409, 0.6737], ["O", 0.8434, 0.6832, 0.9564], ["O", 0.645, 0.798, 0.9574], ["O", 0.2316, 0.8194, 0.8547], ["O", 0.0084, 0.5109, 0.9548], ["O", 0.9614, 0.3416, 0.7269], ["O", 0.9869, 0.0021, 0.9575], ["O", 0.3236, 0.17, 0.6776], ["O", 0.05, 0.2407, 0.8342], ["Ta", 0.494, 0.8113, 0.9353], ["O", 0.7046, 0.9811, 0.7319], ["O", 0.6281, 0.2775, 0.8987], ["O", 0.8135, 0.868, 0.9027], ["O", 0.6528, 0.339, 0.6783], ["O", 0.2403, 0.5344, 0.8451], ["O", 0.3201, 0.7662, 0.9105], ["O", 0.7506, 0.7205, 0.7315], ["O", 0.5186, 0.5144, 0.6757], ["O", 0.1653, 0.342, 0.9607], ["O", 0.8511, 0.1918, 0.957], ["O", 0.3467, 0.1823, 0.8973], ["Zr", 0.0077, 0.6847, 0.7041], ["Zr", 0.8338, 0.1848, 0.8269], ["O", 0.9949, 0.0088, 0.6779], ["O", 0.1669, 0.8144, 0.6773], ["O", 0.7681, 0.2488, 0.7865], ["Zr", 0.4356, 0.6257, 0.822], ["Ta", 0.8191, 0.432, 0.8806], ["Ta", 0.8635, 0.7468, 0.7704], ["O", 0.5424, 0.4934, 0.958], ["O", 0.631, 0.2815, 0.958], ["O", 0.5335, 0.4573, 0.9008], ["O", 0.1647, 0.3379, 0.6776], ["Zr", 0.6808, 0.3578, 0.7679], ["O", 0.0354, 0.5976, 0.8885], ["O", 0.6729, 0.2204, 0.7298], ["O", 0.4195, 0.1053, 0.8482], ["Zr", 0.0064, 0.6833, 0.9324], ["O", 0.3263, 0.1798, 0.9598], ["O", 0.0562, 0.1844, 0.9028], ["O", 0.0321, 0.8581, 0.7954], ["O", 0.975, 0.0931, 0.7299], ["O", 0.3329, 0.9576, 0.7929]]}, "structure_after_r2scan": {"lattice_angstrom": [[9.567, 5.524, 0.0], [-9.567, 5.524, 0.0], [0.0, 0.0, 44.168]], "sites_fractional": [["Ga", 0.9979, 0.5021, 0.6337], ["Ga", 0.1671, 0.8343, 0.6355], ["Ga", 0.9977, 0.0009, 0.636], ["Ga", 0.1659, 0.3358, 0.6354], ["Ga", 0.3279, 0.6639, 0.6336], ["Ga", 0.3315, 0.1679, 0.6354], ["Ga", 0.4996, 0.5027, 0.6351], ["Ga", 0.6657, 0.8346, 0.6348], ["Ga", 0.4972, 0.0015, 0.6369], ["Ga", 0.6624, 0.3347, 0.6352], ["Ga", 0.832, 0.6686, 0.6348], ["Ga", 0.8305, 0.1687, 0.634], ["N", 0.1628, 0.6674, 0.6196], ["N", 0.3319, 0.0014, 0.6211], ["N", 0.1648, 0.168, 0.6213], ["N", 0.3325, 0.4996, 0.6204], ["N", 0.4971, 0.8347, 0.6216], ["N", 0.4972, 0.334, 0.6207], ["N", 0.6666, 0.6688, 0.6202], ["N", 0.8331, 0.0035, 0.6207], ["N", 0.6617, 0.1671, 0.621], ["N", 0.8295, 0.5, 0.6204], ["N", 0.0, 0.8355, 0.6213], ["N", 0.9998, 0.3357, 0.6207], ["Ga", 0.166, 0.667, 0.576], ["Ga", 0.3334, 0.0002, 0.5769], ["Ga", 0.1665, 0.1668, 0.5769], ["Ga", 0.3334, 0.4996, 0.5764], ["Ga", 0.4999, 0.8342, 0.577], ["Ga", 0.4997, 0.3334, 0.5766], ["Ga", 0.6668, 0.6669, 0.5764], ["Ga", 0.8337, 0.0005, 0.5766], ["Ga", 0.6653, 0.1665, 0.5767], ["Ga", 0.8325, 0.4999, 0.5764], ["Ga", 0.0003, 0.8338, 0.5769], ["Ga", 0.0005, 0.3338, 0.5764], ["N", 0.0, 0.5, 0.562], ["N", 0.1667, 0.8333, 0.562], ["N", 0.0, 0.0, 0.562], ["N", 0.1667, 0.3333, 0.562], ["N", 0.3333, 0.6667, 0.562], ["N", 0.3333, 0.1667, 0.562], ["N", 0.5, 0.5, 0.562], ["N", 0.6667, 0.8333, 0.562], ["N", 0.5, 0.0, 0.562], ["N", 0.6667, 0.3333, 0.562], ["N", 0.8333, 0.6667, 0.562], ["N", 0.8333, 0.1667, 0.562], ["Ga", 0.0, 0.5, 0.5176], ["Ga", 0.1667, 0.8333, 0.5176], ["Ga", 0.0, 0.0, 0.5176], ["Ga", 0.1667, 0.3333, 0.5176], ["Ga", 0.3333, 0.6667, 0.5176], ["Ga", 0.3333, 0.1667, 0.5176], ["Ga", 0.5, 0.5, 0.5176], ["Ga", 0.6667, 0.8333, 0.5176], ["Ga", 0.5, 0.0, 0.5176], ["Ga", 0.6667, 0.3333, 0.5176], ["Ga", 0.8333, 0.6667, 0.5176], ["Ga", 0.8333, 0.1667, 0.5176], ["N", 0.1667, 0.6667, 0.5031], ["N", 0.3333, 1.0, 0.5031], ["N", 0.1667, 0.1667, 0.5031], ["N", 0.3333, 0.5, 0.5031], ["N", 0.5, 0.8333, 0.5031], ["N", 0.5, 0.3333, 0.5031], ["N", 0.6667, 0.6667, 0.5031], ["N", 0.8333, 1.0, 0.5031], ["N", 0.6667, 0.1667, 0.5031], ["N", 0.8333, 0.5, 0.5031], ["N", 0.0, 0.8333, 0.5031], ["N", 1.0, 0.3333, 0.5031], ["Ga", 0.1667, 0.6667, 0.4588], ["Ga", 0.3333, 1.0, 0.4588], ["Ga", 0.1667, 0.1667, 0.4588], ["Ga", 0.3333, 0.5, 0.4588], ["Ga", 0.5, 0.8333, 0.4588], ["Ga", 0.5, 0.3333, 0.4588], ["Ga", 0.6667, 0.6667, 0.4588], ["Ga", 0.8333, 1.0, 0.4588], ["Ga", 0.6667, 0.1667, 0.4588], ["Ga", 0.8333, 0.5, 0.4588], ["Ga", 0.0, 0.8333, 0.4588], ["Ga", 1.0, 0.3333, 0.4588], ["N", 0.0, 0.5, 0.4443], ["N", 0.1667, 0.8333, 0.4443], ["N", 0.0, 0.0, 0.4443], ["N", 0.1667, 0.3333, 0.4443], ["N", 0.3333, 0.6667, 0.4443], ["N", 0.3333, 0.1667, 0.4443], ["N", 0.5, 0.5, 0.4443], ["N", 0.6667, 0.8333, 0.4443], ["N", 0.5, 0.0, 0.4443], ["N", 0.6667, 0.3333, 0.4443], ["N", 0.8333, 0.6667, 0.4443], ["N", 0.8333, 0.1667, 0.4443], ["Ga", 0.0, 0.5, 0.4], ["Ga", 0.1667, 0.8333, 0.4], ["Ga", 0.0, 0.0, 0.4], ["Ga", 0.1667, 0.3333, 0.4], ["Ga", 0.3333, 0.6667, 0.4], ["Ga", 0.3333, 0.1667, 0.4], ["Ga", 0.5, 0.5, 0.4], ["Ga", 0.6667, 0.8333, 0.4], ["Ga", 0.5, 0.0, 0.4], ["Ga", 0.6667, 0.3333, 0.4], ["Ga", 0.8333, 0.6667, 0.4], ["Ga", 0.8333, 0.1667, 0.4], ["N", 0.1667, 0.6667, 0.3855], ["N", 0.3333, 1.0, 0.3855], ["N", 0.1667, 0.1667, 0.3855], ["N", 0.3333, 0.5, 0.3855], ["N", 0.5, 0.8333, 0.3855], ["N", 0.5, 0.3333, 0.3855], ["N", 0.6667, 0.6667, 0.3855], ["N", 0.8333, 1.0, 0.3855], ["N", 0.6667, 0.1667, 0.3855], ["N", 0.8333, 0.5, 0.3855], ["N", 0.0, 0.8333, 0.3855], ["N", 1.0, 0.3333, 0.3855], ["H", 0.3333, 1.0, 0.3625], ["H", 0.1667, 0.1667, 0.3625], ["H", 0.3333, 0.5, 0.3625], ["H", 0.5, 0.8333, 0.3625], ["H", 0.6667, 0.6667, 0.3625], ["H", 0.6667, 0.1667, 0.3625], ["H", 0.8333, 0.5, 0.3625], ["H", 0.0, 0.8333, 0.3625], ["H", 1.0, 0.3333, 0.3625], ["Ga", 0.0039, 0.5019, 0.9987], ["Ga", 0.1688, 0.8324, 0.0004], ["Ga", 0.0007, 0.9995, 0.9994], ["Ga", 0.1708, 0.3326, 0.0016], ["Ga", 0.3357, 0.6646, 0.0019], ["Ga", 0.3317, 0.1649, 0.0009], ["Ga", 0.5061, 0.4992, 0.9999], ["Ga", 0.6661, 0.8289, 0.9995], ["Ga", 0.5039, 0.9972, 0.0003], ["Ga", 0.6642, 0.3269, 1.0], ["Ga", 0.8361, 0.6694, 0.9989], ["Ga", 0.8382, 0.1684, 0.9996], ["N", 0.1681, 0.6645, 0.0149], ["N", 0.3371, 0.999, 0.0139], ["N", 0.1644, 0.1632, 0.0153], ["N", 0.3398, 0.499, 0.0148], ["N", 0.5032, 0.8325, 0.0156], ["N", 0.5015, 0.3315, 0.0151], ["N", 0.6704, 0.6662, 0.0146], ["N", 0.8331, 0.9986, 0.0133], ["N", 0.6701, 0.1647, 0.0146], ["N", 0.8335, 0.4985, 0.0124], ["N", 0.0016, 0.8346, 0.0144], ["N", 0.0023, 0.3357, 0.0146], ["Ga", 0.1664, 0.666, 0.0588], ["Ga", 0.3341, 0.9998, 0.0584], ["Ga", 0.1659, 0.1658, 0.059], ["Ga", 0.3347, 0.4999, 0.0589], ["Ga", 0.5009, 0.8337, 0.0591], ["Ga", 0.5004, 0.3334, 0.0588], ["Ga", 0.6672, 0.6667, 0.0586], ["Ga", 0.8331, 0.9998, 0.0581], ["Ga", 0.6672, 0.1664, 0.0586], ["Ga", 0.8334, 0.4999, 0.0578], ["Ga", 0.9999, 0.8337, 0.0585], ["Ga", 1.0, 0.334, 0.0586], ["N", 0.0, 0.5, 0.0733], ["N", 0.1667, 0.8333, 0.0733], ["N", 0.0, 0.0, 0.0733], ["N", 0.1667, 0.3333, 0.0733], ["N", 0.3333, 0.6667, 0.0733], ["N", 0.3333, 0.1667, 0.0733], ["N", 0.5, 0.5, 0.0733], ["N", 0.6667, 0.8333, 0.0733], ["N", 0.5, 0.0, 0.0733], ["N", 0.6667, 0.3333, 0.0733], ["N", 0.8333, 0.6667, 0.0733], ["N", 0.8333, 0.1667, 0.0733], ["Ga", 0.0, 0.5, 0.1176], ["Ga", 0.1667, 0.8333, 0.1176], ["Ga", 0.0, 0.0, 0.1176], ["Ga", 0.1667, 0.3333, 0.1176], ["Ga", 0.3333, 0.6667, 0.1176], ["Ga", 0.3333, 0.1667, 0.1176], ["Ga", 0.5, 0.5, 0.1176], ["Ga", 0.6667, 0.8333, 0.1176], ["Ga", 0.5, 0.0, 0.1176], ["Ga", 0.6667, 0.3333, 0.1176], ["Ga", 0.8333, 0.6667, 0.1176], ["Ga", 0.8333, 0.1667, 0.1176], ["N", 0.1667, 0.6667, 0.1321], ["N", 0.3333, 1.0, 0.1321], ["N", 0.1667, 0.1667, 0.1321], ["N", 0.3333, 0.5, 0.1321], ["N", 0.5, 0.8333, 0.1321], ["N", 0.5, 0.3333, 0.1321], ["N", 0.6667, 0.6667, 0.1321], ["N", 0.8333, 1.0, 0.1321], ["N", 0.6667, 0.1667, 0.1321], ["N", 0.8333, 0.5, 0.1321], ["N", 0.0, 0.8333, 0.1321], ["N", 1.0, 0.3333, 0.1321], ["Ga", 0.1667, 0.6667, 0.1764], ["Ga", 0.3333, 1.0, 0.1764], ["Ga", 0.1667, 0.1667, 0.1764], ["Ga", 0.3333, 0.5, 0.1764], ["Ga", 0.5, 0.8333, 0.1764], ["Ga", 0.5, 0.3333, 0.1764], ["Ga", 0.6667, 0.6667, 0.1764], ["Ga", 0.8333, 1.0, 0.1764], ["Ga", 0.6667, 0.1667, 0.1764], ["Ga", 0.8333, 0.5, 0.1764], ["Ga", 0.0, 0.8333, 0.1764], ["Ga", 1.0, 0.3333, 0.1764], ["N", 0.0, 0.5, 0.1909], ["N", 0.1667, 0.8333, 0.1909], ["N", 0.0, 0.0, 0.1909], ["N", 0.1667, 0.3333, 0.1909], ["N", 0.3333, 0.6667, 0.1909], ["N", 0.3333, 0.1667, 0.1909], ["N", 0.5, 0.5, 0.1909], ["N", 0.6667, 0.8333, 0.1909], ["N", 0.5, 0.0, 0.1909], ["N", 0.6667, 0.3333, 0.1909], ["N", 0.8333, 0.6667, 0.1909], ["N", 0.8333, 0.1667, 0.1909], ["Ga", 0.0, 0.5, 0.2352], ["Ga", 0.1667, 0.8333, 0.2352], ["Ga", 0.0, 0.0, 0.2352], ["Ga", 0.1667, 0.3333, 0.2352], ["Ga", 0.3333, 0.6667, 0.2352], ["Ga", 0.3333, 0.1667, 0.2352], ["Ga", 0.5, 0.5, 0.2352], ["Ga", 0.6667, 0.8333, 0.2352], ["Ga", 0.5, 0.0, 0.2352], ["Ga", 0.6667, 0.3333, 0.2352], ["Ga", 0.8333, 0.6667, 0.2352], ["Ga", 0.8333, 0.1667, 0.2352], ["N", 0.1667, 0.6667, 0.2497], ["N", 0.3333, 1.0, 0.2497], ["N", 0.1667, 0.1667, 0.2497], ["N", 0.3333, 0.5, 0.2497], ["N", 0.5, 0.8333, 0.2497], ["N", 0.5, 0.3333, 0.2497], ["N", 0.6667, 0.6667, 0.2497], ["N", 0.8333, 1.0, 0.2497], ["N", 0.6667, 0.1667, 0.2497], ["N", 0.8333, 0.5, 0.2497], ["N", 0.0, 0.8333, 0.2497], ["N", 1.0, 0.3333, 0.2497], ["H", 0.3333, 1.0, 0.2728], ["H", 0.1667, 0.1667, 0.2728], ["H", 0.3333, 0.5, 0.2728], ["H", 0.5, 0.8333, 0.2728], ["H", 0.6667, 0.6667, 0.2728], ["H", 0.6667, 0.1667, 0.2728], ["H", 0.8333, 0.5, 0.2728], ["H", 0.0, 0.8333, 0.2728], ["H", 1.0, 0.3333, 0.2728], ["O", 0.6391, 0.0355, 0.8397], ["O", 0.5462, 0.7136, 0.9057], ["Zr", 0.9972, 0.0229, 0.8147], ["Zr", 0.2185, 0.5023, 0.7116], ["O", 0.2873, 0.1403, 0.734], ["Zr", 0.24, 0.9962, 0.8732], ["O", 0.8469, 0.0036, 0.8456], ["O", 0.1922, 0.1359, 0.7876], ["O", 0.6209, 0.7093, 0.843], ["O", 0.4072, 0.4907, 0.7888], ["O", 0.1128, 0.0381, 0.8529], ["O", 0.146, 0.808, 0.9602], ["O", 0.8111, 0.5787, 0.9053], ["O", 0.393, 0.6676, 0.726], ["Zr", 0.815, 0.9093, 0.7084], ["O", 0.0269, 0.8205, 0.7388], ["O", 0.8214, 0.2009, 0.6748], ["O", 0.8407, 0.6657, 0.6771], ["O", 0.8091, 0.8519, 0.7901], ["O", 0.9106, 0.1211, 0.7894], ["Zr", 0.432, 0.9248, 0.8277], ["Ta", 0.9921, 0.0001, 0.916], ["O", 0.5345, 0.9863, 0.9585], ["Zr", 0.4982, 0.3088, 0.8638], ["Zr", 0.4784, 0.3019, 0.9345], ["O", 0.8294, 0.5034, 0.7242], ["O", 0.6249, 0.9826, 0.9061], ["O", 0.157, 0.6504, 0.7232], ["Zr", 0.1594, 0.1787, 0.7045], ["O", 0.5405, 0.3654, 0.733], ["Zr", 0.6888, 0.1623, 0.93], ["O", 0.4371, 0.7791, 0.8587], ["O", 0.1847, 0.4745, 0.899], ["O", 0.89, 0.3614, 0.8494], ["O", 0.3598, 0.9632, 0.7319], ["Zr", 0.6605, 0.5324, 0.7044], ["Zr", 0.2116, 0.9728, 0.7664], ["O", 0.4485, 0.7888, 0.7999], ["O", 0.3604, 0.3614, 0.8489], ["O", 0.3614, 0.6822, 0.9612], ["Zr", 0.8424, 0.155, 0.7513], ["O", 0.7839, 0.5626, 0.7836], ["Zr", 0.6668, 0.6365, 0.9249], ["Ta", 0.2346, 0.6601, 0.8766], ["O", 0.4775, 0.0024, 0.6792], ["O", 0.5112, 0.2853, 0.7885], ["Zr", 0.4593, 0.149, 0.7085], ["O", 0.6967, 0.4314, 0.8512], ["Zr", 0.0458, 0.3619, 0.9332], ["O", 0.2477, 0.3556, 0.7335], ["O", 0.0842, 0.8963, 0.9081], ["O", 0.975, 0.4998, 0.6761], ["Zr", 0.6625, 0.8738, 0.868], ["Zr", 0.1842, 0.3357, 0.8651], ["Zr", 0.359, 0.3172, 0.7694], ["O", 0.6848, 0.8442, 0.6755], ["Zr", 0.3595, 0.8089, 0.7064], ["O", 0.8645, 0.3116, 0.9071], ["Ta", 0.83, 0.341, 0.6996], ["O", 0.2956, 0.6441, 0.6742], ["O", 0.8443, 0.6816, 0.9566], ["O", 0.645, 0.7972, 0.9578], ["O", 0.2322, 0.8184, 0.8546], ["O", 0.0098, 0.5116, 0.9552], ["O", 0.9671, 0.343, 0.727], ["O", 0.9872, 0.0022, 0.957], ["O", 0.3287, 0.1693, 0.6777], ["O", 0.0508, 0.2398, 0.8337], ["Ta", 0.4961, 0.8121, 0.9353], ["O", 0.7106, 0.9784, 0.7321], ["O", 0.6295, 0.2768, 0.899], ["O", 0.8149, 0.8678, 0.9028], ["O", 0.6585, 0.341, 0.6784], ["O", 0.2447, 0.536, 0.8449], ["O", 0.3225, 0.768, 0.9104], ["O", 0.7548, 0.7191, 0.732], ["O", 0.521, 0.5122, 0.6761], ["O", 0.1655, 0.344, 0.9611], ["O", 0.8517, 0.1937, 0.9574], ["O", 0.3477, 0.1773, 0.8984], ["Zr", 0.0133, 0.6875, 0.7041], ["Zr", 0.8371, 0.1859, 0.8267], ["O", 0.0001, 0.0097, 0.678], ["O", 0.1703, 0.8171, 0.6773], ["O", 0.7752, 0.2521, 0.7864], ["Zr", 0.4408, 0.6328, 0.8213], ["Ta", 0.8203, 0.4314, 0.8808], ["Ta", 0.868, 0.7471, 0.7708], ["O", 0.5433, 0.4932, 0.9584], ["O", 0.6294, 0.2792, 0.9585], ["O", 0.5326, 0.455, 0.9014], ["O", 0.1685, 0.3372, 0.6777], ["Zr", 0.6882, 0.3614, 0.7681], ["O", 0.0371, 0.599, 0.8888], ["O", 0.6797, 0.222, 0.7297], ["O", 0.4213, 0.1022, 0.8493], ["Zr", 0.0074, 0.6839, 0.9323], ["O", 0.3251, 0.181, 0.9604], ["O", 0.0563, 0.1888, 0.9031], ["O", 0.0376, 0.8607, 0.7952], ["O", 0.9808, 0.0936, 0.73], ["O", 0.334, 0.9597, 0.7937]]}, "definitions": "The barrier for holes is the channel's valence edge less the insulator's, and that for electrons is the insulator's conduction edge less the channel's. By our own rule, the glass's valence edge passes over one filled level for every 20 anions, which in oxides usually puts it 0.2 to 0.7 eV under the highest, and with nitrogen can put it further. Its conduction edge passes over up to as many empty levels that are spread over fewer than ten atoms.", "run_times": ["r²SCAN and HSE06 on the channel's crystal (4 atoms): 11 s on 16 vCPUs (Intel Xeon).", "melt, quench and vibrations of the glass with PET-MAD, 6 runs (93 atoms): 1,764 to 1,951 s each on 4 vCPUs (AMD EPYC).", "r²SCAN relaxation of the glass in the DFT code, 6 runs (93 atoms): 109 to 373 s each on 16 vCPUs (AMD EPYC, Intel Xeon).", "levels of the glass in the DFT code, once with HSE06 and twice with dielectric-dependent PBE0, 6 runs (93 atoms): 173 to 375 s each on 16 vCPUs (AMD EPYC).", "melt and quench of the insulator on the channel with PET-MAD, 10 runs (270 atoms): 795 to 1,571 s each on 16 vCPUs (AMD EPYC, Intel Xeon).", "r²SCAN relaxation of the stack in the DFT code, 10 runs (360 atoms): 371 to 1,158 s each on 16 vCPUs (AMD EPYC, Intel Xeon)."]}